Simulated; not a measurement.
{"formula": "Pd5Pt2Au5", "space_group": "C2/m", "property": "electric field gradients and quadrupole couplings", "method": {"name": "r²SCAN", "program": "our DFT code", "known_error": "These runs use's own PAW data, which differ from the ground state's."}, "notes": ["The gradients are for atoms at rest. Vzz is the tensor's principal value of largest size. A coupling is the size of eQVzz/h, for the isotope's tabulated quadrupole moment Q (Stone, IAEA, INDC(NDS)-0833, 2021). A site's number counts its element's sites in the structure's order.", "Spin–orbit coupling is left out, which can move the gradients at and beside Pt and Au. In our tests it moved some heavy elements' by next to nothing, and Bi's in Bi₂Se₃ by over half.", "We haven't compared a gradient at Pt with measurement, so the known error doesn't cover it."], "caution": "Some of these results are doubtful; see the notes after them.", "structure": {"cell": {"a": 12.001, "b": 3.942, "c": 9.064, "beta": 116.35}, "sites": [["Pd", "2a", 0, 0, 0], ["Pd", "4i", 0.0845, 0, 0.7525], ["Pd", "4i", 0.1667, 0, 0.499], ["Pt", "4i", 0.3314, 0, 0.001], ["Au", "2d", 0, 0.5, 0.5], ["Au", "4i", 0.2505, 0, 0.2507], ["Au", "4i", 0.4184, 0, 0.7518]], "relaxed_in": "r²SCAN", "starting_structure": "a calculated one from the Alexandria database"}, "values": {"sites": {"Pd1": {"Vzz_1e21_V_per_m2": -4.11, "asymmetry": 0.17, "isotope": "105Pd", "quadrupole_coupling_size_MHz": 65.6, "highest_NQR_line_MHz": 19.6}, "Pd2": {"Vzz_1e21_V_per_m2": -1.04, "asymmetry": 0.84, "isotope": "105Pd", "quadrupole_coupling_size_MHz": 16.7, "highest_NQR_line_MHz": 4.53}, "Pd3": {"Vzz_1e21_V_per_m2": -0.77, "asymmetry": 0.76, "isotope": "105Pd", "quadrupole_coupling_size_MHz": 12.3, "highest_NQR_line_MHz": 3.38}, "Pt": {"Vzz_1e21_V_per_m2": -6.21, "asymmetry": 0.18}, "Au1": {"Vzz_1e21_V_per_m2": 1.18, "asymmetry": 0.74, "Vzz_axis": "along b", "isotope": "197Au", "quadrupole_coupling_size_MHz": 15.5, "highest_NQR_line_MHz": 8.45}, "Au2": {"Vzz_1e21_V_per_m2": -1.44, "asymmetry": 0.4, "Vzz_axis": "towards a neighbouring Pt", "isotope": "197Au", "quadrupole_coupling_size_MHz": 19.0, "highest_NQR_line_MHz": 9.75}, "Au3": {"Vzz_1e21_V_per_m2": -0.55, "asymmetry": 0.01, "Vzz_axis": "along its bonds to Pd and Pt", "isotope": "197Au", "quadrupole_coupling_size_MHz": 7.22, "highest_NQR_line_MHz": 3.61}}}, "ground_state": {"method": "r²SCAN", "program": "our DFT code", "energy_above_hull_meV_per_atom": 41, "magnetic_order": "none"}, "notes_on_the_results": {"notes": ["At Au1, a coarser mesh of k-points changes the gradient by 14%.", "At Au2, a coarser mesh of k-points changes the gradient by 5%.", "At Au3, a coarser mesh of k-points changes the gradient by 8%.", "By Löwdin's projections in our DFT code, Au1's d orbitals hold 9.73 electrons, and dxy + dx²−y² − (dxz + dyz)/2 − dz² is 0.00, with z along the axis of Vzz; Au2's d orbitals hold 9.71 electrons, and dxy + dx²−y² − (dxz + dyz)/2 − dz² is +0.01, with z along the axis of Vzz; Au3's d orbitals hold 9.72 electrons, and dxy + dx²−y² − (dxz + dyz)/2 − dz² is +0.01, with z along the axis of Vzz. These counts move charge from anions to cations, so they compare only between sites with like neighbours, and to about 0.03 electron. A positive imbalance makes Vzz more positive, but uneven p orbitals, which aren't counted, often outweigh it.", "The gradient at Pd1, Pd2, Pd3 and Pt is what is left of large parts that cancel. In our repeats of gradients over 0.3 × 10²¹ V/m² that passed our other checks, our DFT code's and VASP's sizes differed by over a quarter at 3 of 36 sites of Pd.", "The gradient at Au1, Au2 and Au3 is less sure than the known error says. Those of linear gold(I) were 11 to 38% too small, and those of square-planar gold(III) up to 1.9 mm/s off, most of all where the measured one is near zero.", "At Pd1, Pd2, Pd3 and Pt, a coarser mesh of k-points may change the gradient by up to a quarter, or by 0.04 × 10²¹ V/m² where it is small.", "Where the asymmetry is near 1, Vzz's sign and axis say little."]}, "run_times": {"this_property": ["Our DFT code, r²SCAN single point with electric field gradients (12 atoms, 960 k-points): 31 s on 16 vCPUs (Intel Xeon).", "Our DFT code, r²SCAN single point with electric field gradients on a coarser k-mesh as a check (12 atoms, 480 k-points): 61 s on 4 vCPUs (Intel Xeon).", "Our DFT code, r²SCAN single point (12 atoms, 480 k-points): 16 s on 16 vCPUs (AMD EPYC).", "Together these used 17 vCPU-minutes."]}}